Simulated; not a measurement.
{"formula": "PbZrO3", "space_group": "R-3c", "property": "band gap under pressure", "method": {"name": "r²SCAN, from cells of slightly less and more volume with the shape and atoms relaxed, at 0 K", "program": "dft", "known_error": "In our tests of r²SCAN on nine mostly stiff crystals without moments, the gap's dE/d ln V was on average 1.0 eV from the measured one and its dE/dP 7 meV per GPa, though a soft crystal's error per GPa can be many times that."}, "notes": ["The slopes leave out spin–orbit coupling, which can change them.", "The remaining notes are on the crystal's structure and ground state.", "The gap in r²SCAN is typically 20 to 30% too narrow, by our tests.", "With spin–orbit coupling a gap in r²SCAN is usually too narrow, so it needn't be nearer the real one than the gap without."], "caution": "Some of these results are doubtful; see the notes after them.", "structure": {"cell": {"a": 5.864, "c": 14.259}, "sites": [["Pb", "6a", 0, 0, 0.25], ["Zr", "6b", 0, 0, 0], ["O", "18e", 0.4346, 0, 0.25]], "relaxed_in": "r²SCAN", "starting_structure": "a calculated one from the Open Quantum Materials Database"}, "values": {"gap_slope_with_pressure_meV_per_GPa": 2.3, "gap_slope_with_log_volume_eV": -0.39, "least_direct_gap_slope_with_log_volume_eV": -0.39, "hydrostatic_bulk_modulus_GPa": 167}, "measured": ["Measured on PbZrO3 (Pbam): bulk modulus 102 GPa.", "Measured on PbZrO3 (orthorhombic (I), Pbam): bulk modulus 154 GPa (K0' fixed at 4, Birch-Murnaghan fit, X-ray diffraction).", "Measured on PbZrO3 (orthorhombic perovskite, Pbam): bulk modulus 154 GPa."], "ground_state": {"method": "r²SCAN", "program": "dft", "energy_above_hull_meV_per_atom": 50, "band_gap_eV": 3.2, "band_gap_with_spin_orbit_eV": 2.83, "magnetic_order": "none"}, "notes_on_the_results": {"notes": ["With 2% less and more volume (steps of 0.02 in ln V), and the shape and atoms relaxed, the pressure changes by +3.48 and −3.20 GPa, which is a bulk modulus of 167 GPa. Each 1% of volume changes a by 0.28% and c by 0.44%.", "The r²SCAN gap changes by +4 meV when squeezed and by −12 meV when stretched, so dE/d ln V is −0.39 eV and dE/dP is 2.3 meV per GPa. The two sides differ, so that slope is rough.", "The gap stays direct, so the least direct gap has nearly the same slope.", "Its elastic constants didn't settle whether the structure is mechanically stable, and these results are for it with its symmetry kept.", "A slope of under 1 eV in the volume is within the method's error, so even its sign is unsure.", "The remaining notes are on the crystal's structure and ground state.", "Another structure of this formula, a measured one (COD 2003071) in space group Pbam, lies 16 meV per atom below the crystal."]}, "run_times": {"this_property": ["r²SCAN relaxation in a fixed cell, 5 runs (10 atoms, 7×7×7 k-mesh): from 5 s (2 steps) to 9 s (3 steps) on 16 vCPUs (AMD EPYC), summing to 34 s.", "r²SCAN single point with band energies, 3 runs (10 atoms, 4×4×4 k-mesh, bands at 36 k-points): 6 to 8 s each on 4 vCPUs (AMD EPYC), summing to 22 s.", "Together these used 11 vCPU-minutes."]}}